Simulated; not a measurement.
{"material": "C2/m Nb₂Se(001) on Pm-3m RuAl(110)", "family": "joints between two conductors", "design": {"substrate": "RuAl", "film": "Nb2Se", "fit": 1}, "method": "One abrupt interface between two stoichiometric slabs in vacuum, at 0 K, with the film strained to the substrate. Indices are on the axes of each space group's standard setting. Each crystal was relaxed beforehand in r²SCAN+rVV10 in VASP. The learned potential PET-MAD ranked its faces and endings, and with D3 chose the arrangement, and but for magnetic metals and some other magnets set the film's thinning and inner displacements and each slab's far face, which DFT holds as they are. r²SCAN+rVV10 in our DFT code (PAW, 480 eV, dipole correction) relaxed up to 6 Å on each side of the interface, and the same atoms of each slab alone, for up to three pairs of endings. The values are those of the pair with the highest work of separation less the cost of its two cuts, which is the potential's less what the bare slabs gain in DFT.", "check_against_measurements": {"summary": "The works were compared with published values for 30 pairs. The 6 pairs of solid elements, whose values rest on estimated surface energies, were 0.27 J/m² off (root mean square), but the 24 of a metal on a carbide, nitride or boride, mostly measured as liquid drops and then raised by 28% (the median by which the solid metals' calculated surface energies exceed their liquids' measured surface tensions), were 1.3 J/m² too high on average, and their differences hardly beat predicting none (1.15 against 1.26 J/m²). The work functions of 41 faces, nearly all of elements, were 0.31 eV off, and 0.11 eV too low on average. Works between other compounds, and the distance, are unchecked. About a fifth of the library was added after this comparison: most of its magnets, ordered alloys and semimetals, every crystal of over 24 atoms, and those with Pr, Nd or a noble gas.", "properties": {"work of separation": {"bar": "missed, with an error in a change of 1.18 J/m², against a bar of 0.45 and 1.44 for predicting no change", "least_change_taken_as_resolved": "1.45 J/m²"}, "contact potential": {"bar": "missed, with an error in a change of 0.41 eV, against a bar of 0.30 and 0.82 for predicting no change", "least_change_taken_as_resolved": "0.45 eV"}}}, "warnings": ["Nothing tests how far the two crystals would react in time, or whether this interface could be grown. Other faces, endings or oxygen contents can give very different values."], "substrate": {"formula": "RuAl", "space_group": "Pm-3m", "lattice_lengths_A": [2.979, 2.979, 2.979], "face": "(110)", "cells_in_the_ending": 1, "outer_planes_before_relaxing": "RuAl, RuAl at 2.1 Å", "on_the_relaxed_bare_face": "each element's outermost atom lies at a depth of 0.0 Å for Ru and 0.0 Å for Al", "bare_work_function_eV": 4.82}, "film": {"formula": "Nb2Se", "space_group": "C2/m", "lattice_lengths_A": [13.995, 3.426, 9.312], "face": "(001)", "cells_in_the_ending": 1, "outer_planes_before_relaxing": "NbSe, Se at 0.6 Å, Nb₂ at 2.3 Å, Nb at 2.6 Å", "on_the_relaxed_bare_face": "each element's outermost atom lies at a depth of 0.0 Å for Se and 0.2 Å for Nb", "note": "The lattice lengths are the unstrained crystal's, and the bare levels the strained film's.", "bare_work_function_eV": 3.68}, "fit": "3 cells of Nb₂Se(001) on 6 of RuAl(110), with [130] along [2-21], in 75.3 Å² and 144 atoms; the film is strained by +4.3% and +0.4% in the plane and −1.8% along its normal", "values": {"work_of_separation_J_per_m2": 2.19, "shortest_distance_across_A": 2.52, "contact_potential_eV": -1.13}, "standard_errors": {}, "definitions": {"work_of_separation_J_per_m2": "The energy to part the interface into two relaxed slabs, with the film still strained.", "shortest_distance_across_A": "The shortest distance between an atom of the substrate and one of the film.", "contact_potential_eV": "The film's work function less the substrate's, on the bare faces that join."}, "search": ["the learned potential PET-MAD, with D3's dispersion, relaxed 32 placings, and has a work of separation of 2.44 J/m² for this one", "RuAl ends, before relaxing and in one cell of its face, in RuAl, RuAl at 2.1 Å", "Nb₂Se ends, before relaxing and in one cell of its face, in NbSe, Se at 0.6 Å, Nb₂ at 2.3 Å, Nb at 2.6 Å"], "other_endings": [], "bonding": "shortest distance across 2.52 Å (Nb–Ru, the film's atom first); contacts within 1.17 times their covalent radii and 0.7 Å of both atoms' shortest: Nb–Ru 5.3 per nm² at 2.52–2.77 Å, Se–Ru 8.0 per nm² at 2.54–2.70 Å, Nb–Al 8.0 per nm² at 2.72–3.22 Å, Se–Al 1.3 per nm² at 2.76 Å", "structure": {"cell_A": [[2.979, 8.425, 0.0], [-8.936, 0.0, 0.0], [0.0, 0.0, 43.2]], "symbols": "Ru Al Ru Al Ru Al Ru Al Ru Al Ru Al Ru Al Ru Al Ru Al Ru Al Ru Al Ru Al Ru Al Ru Al Ru Al Ru Al Ru Al Ru Al Ru Al Ru Al Ru Al Ru Al Ru Al Ru Al Ru Al Ru Al Ru Al Ru Al Ru Al Ru Al Ru Al Ru Al Ru Al Ru Al Ru Al Ru Al Nb Se Se Nb Nb Nb Nb Nb Nb Se Se Nb Nb Se Se Nb Nb Nb Nb Nb Nb Se Se Nb Nb Se Se Nb Nb Nb Nb Nb Nb Se Se Nb Nb Se Se Nb Nb Nb Nb Nb Nb Se Se Nb Nb Se Se Nb Nb Nb Nb Nb Nb Se Se Nb Nb Se Se Nb Nb Nb Nb Nb Nb Se Se Nb", "substrate_atoms": 72, "positions_from_the_learned_potential_A": [[-5.95, 2.1, 7.32], [-1.49, 8.42, 7.36], [-2.98, 8.42, 9.43], [-4.47, 2.1, 9.4], [-5.96, 2.1, 11.5], [-1.49, 8.42, 11.52], [-2.98, 8.42, 13.62], [-4.48, 2.1, 13.59], [-5.96, 2.09, 15.7], [-4.46, 0.0, 15.72], [-2.99, 8.39, 17.92], [-4.41, 2.1, 17.63], [-5.95, 6.32, 7.32], [-4.46, 4.21, 7.36], [-5.96, 4.21, 9.43], [-4.47, 6.31, 9.4], [-5.96, 6.32, 11.5], [-4.47, 4.21, 11.52], [-5.96, 4.21, 13.62], [-4.5, 6.32, 13.59], [-5.97, 6.3, 15.75], [-4.48, 4.2, 15.71], [-5.87, 4.11, 18.04], [-4.48, 6.27, 17.7], [-2.98, 2.1, 7.32], [1.49, 8.42, 7.36], [0.0, 8.42, 9.43], [-1.49, 2.1, 9.4], [-2.98, 2.1, 11.5], [1.49, 8.42, 11.52], [-2.97, 0.01, 13.61], [-1.47, 2.11, 13.58], [-2.97, 2.11, 15.65], [1.5, 8.42, 15.76], [-2.97, 0.02, 17.97], [-1.49, 2.09, 17.65], [-2.98, 6.32, 7.32], [-1.49, 4.21, 7.36], [-2.98, 4.21, 9.43], [-1.49, 6.31, 9.4], [-2.98, 6.32, 11.5], [-1.49, 4.21, 11.52], [-2.98, 4.21, 13.59], [-1.48, 6.32, 13.59], [-3.01, 6.31, 15.64], [-1.5, 4.22, 15.66], [-2.89, 4.2, 17.81], [-1.52, 6.35, 17.52], [0.0, 2.1, 7.32], [-4.46, 8.42, 7.36], [-5.96, 8.42, 9.43], [-7.44, 2.1, 9.4], [0.0, 2.1, 11.5], [-4.47, 8.42, 11.52], [2.98, 8.42, 13.63], [-7.44, 2.1, 13.6], [0.01, 2.12, 15.7], [-4.49, 8.42, 15.75], [-0.01, 0.03, 17.94], [-7.44, 2.13, 17.69], [0.0, 6.32, 7.32], [-7.44, 4.21, 7.36], [0.0, 4.21, 9.43], [1.49, 6.31, 9.4], [0.0, 6.32, 11.5], [-7.45, 4.21, 11.52], [0.01, 4.22, 13.61], [1.5, 6.32, 13.59], [0.03, 6.34, 15.67], [-7.43, 4.21, 15.74], [-0.06, 4.3, 17.87], [1.49, 6.32, 17.78], [-6.97, 2.54, 35.64], [-4.33, 2.3, 35.88], [-4.68, 8.38, 35.48], [-4.61, 4.21, 33.91], [-5.7, 1.34, 33.64], [0.3, 1.37, 33.44], [-3.71, 2.75, 31.62], [-6.6, 2.82, 31.42], [-4.71, 8.34, 31.18], [-4.71, 4.13, 29.64], [-8.04, 1.8, 29.26], [-5.39, 1.56, 29.12], [-7.28, 2.3, 26.8], [-4.63, 2.06, 26.66], [-4.98, 8.15, 26.28], [-4.98, 3.95, 24.74], [-6.06, 1.05, 24.5], [-0.03, 1.12, 24.31], [-4.04, 2.48, 22.41], [-6.95, 2.55, 22.33], [-5.02, 8.12, 22.05], [-5.02, 3.98, 20.42], [0.44, 1.44, 20.1], [-5.82, 1.44, 20.07], [-0.02, 5.35, 35.64], [-6.32, 5.11, 35.88], [-0.71, 2.76, 35.48], [2.34, 7.02, 33.91], [1.25, 4.15, 33.64], [-1.69, 4.17, 33.44], [-5.7, 5.56, 31.62], [0.35, 5.63, 31.42], [-0.74, 2.72, 31.18], [2.24, 6.94, 29.64], [-1.09, 4.61, 29.26], [-7.37, 4.37, 29.12], [-0.33, 5.11, 26.8], [-6.62, 4.87, 26.66], [-1.0, 2.54, 26.28], [1.97, 6.76, 24.74], [0.89, 3.86, 24.5], [-2.02, 3.93, 24.3], [-6.03, 5.29, 22.49], [0.0, 5.33, 22.31], [-1.1, 2.46, 22.01], [1.98, 6.71, 20.51], [-1.51, 4.26, 20.01], [1.24, 4.09, 20.06], [-2.01, 8.16, 35.64], [0.63, 7.92, 35.88], [-2.69, 5.57, 35.48], [-2.62, 1.4, 33.91], [-0.74, 6.96, 33.64], [-3.68, 6.98, 33.44], [1.25, 8.37, 31.62], [-4.61, 0.01, 31.42], [-2.72, 5.53, 31.18], [-2.73, 1.32, 29.64], [-3.07, 7.42, 29.26], [-0.42, 7.18, 29.12], [-2.32, 7.91, 26.8], [0.33, 7.68, 26.66], [-2.99, 5.35, 26.28], [-2.99, 1.15, 24.74], [-1.1, 6.66, 24.5], [-3.98, 6.74, 24.31], [0.9, 8.09, 22.44], [-1.95, 8.18, 22.29], [-3.07, 5.29, 22.04], [-3.05, 1.03, 20.4], [-3.36, 7.21, 20.17], [-0.65, 6.82, 20.05]], "relaxed_positions_A": [[-5.95, 2.1, 7.32], [-1.49, 8.42, 7.36], [-2.98, 8.42, 9.43], [-4.47, 2.1, 9.4], [-5.96, 2.1, 11.5], [-1.49, 8.42, 11.52], [-2.98, 8.41, 13.63], [-4.48, 2.1, 13.59], [-5.95, 2.08, 15.71], [-4.45, -0.0, 15.76], [-2.99, 8.39, 17.95], [-4.41, 2.11, 17.67], [-5.95, 6.32, 7.32], [-4.46, 4.21, 7.36], [-5.96, 4.21, 9.43], [-4.47, 6.31, 9.4], [-5.96, 6.32, 11.5], [-4.47, 4.21, 11.52], [-5.96, 4.2, 13.63], [-4.5, 6.31, 13.59], [-5.97, 6.3, 15.75], [-4.48, 4.2, 15.75], [-5.87, 4.13, 18.09], [-4.47, 6.26, 17.72], [-2.98, 2.1, 7.32], [1.49, 8.42, 7.36], [0.0, 8.42, 9.43], [-1.49, 2.1, 9.4], [-2.98, 2.1, 11.5], [1.49, 8.42, 11.52], [-2.97, 0.0, 13.63], [-1.47, 2.11, 13.59], [-2.97, 2.1, 15.66], [1.51, 8.43, 15.79], [-2.99, -0.0, 18.01], [-1.47, 2.07, 17.65], [-2.98, 6.32, 7.32], [-1.49, 4.21, 7.36], [-2.98, 4.21, 9.43], [-1.49, 6.31, 9.4], [-2.98, 6.32, 11.5], [-1.49, 4.21, 11.52], [-2.99, 4.2, 13.59], [-1.48, 6.31, 13.59], [-3.01, 6.31, 15.65], [-1.49, 4.22, 15.66], [-2.86, 4.2, 17.82], [-1.51, 6.35, 17.54], [0.0, 2.1, 7.32], [-4.46, 8.42, 7.36], [-5.96, 8.42, 9.43], [-7.44, 2.1, 9.4], [0.0, 2.1, 11.5], [-4.47, 8.42, 11.52], [2.98, 8.43, 13.64], [-7.44, 2.1, 13.6], [0.03, 2.12, 15.7], [-4.49, 8.41, 15.79], [-0.01, 0.02, 17.94], [-7.43, 2.13, 17.71], [0.0, 6.32, 7.32], [-7.44, 4.21, 7.36], [0.0, 4.21, 9.43], [1.49, 6.31, 9.4], [0.0, 6.32, 11.5], [-7.45, 4.21, 11.52], [0.02, 4.22, 13.62], [1.51, 6.32, 13.59], [0.04, 6.33, 15.68], [-7.41, 4.21, 15.77], [-0.04, 4.28, 17.86], [1.49, 6.32, 17.81], [-6.99, 2.56, 35.7], [-4.35, 2.32, 35.93], [-4.7, 8.39, 35.54], [-4.63, 4.22, 33.96], [-5.72, 1.35, 33.69], [0.28, 1.38, 33.49], [-3.73, 2.76, 31.68], [-6.62, 2.83, 31.48], [-4.73, 8.35, 31.23], [-4.73, 4.15, 29.69], [-8.06, 1.81, 29.31], [-5.41, 1.58, 29.17], [-7.3, 2.31, 26.86], [-4.65, 2.08, 26.72], [-5.0, 8.17, 26.33], [-5.0, 3.97, 24.8], [-6.08, 1.06, 24.55], [-0.04, 1.13, 24.35], [-4.06, 2.51, 22.49], [-6.98, 2.58, 22.41], [-5.05, 8.16, 22.1], [-5.1, 3.99, 20.51], [0.39, 1.44, 20.14], [-5.92, 1.49, 20.11], [-0.04, 5.37, 35.7], [-6.34, 5.13, 35.93], [-0.73, 2.78, 35.54], [2.32, 7.03, 33.96], [1.23, 4.16, 33.69], [-1.71, 4.19, 33.49], [-5.72, 5.57, 31.68], [0.33, 5.64, 31.48], [-0.76, 2.73, 31.23], [2.22, 6.96, 29.69], [-1.11, 4.62, 29.31], [-7.39, 4.39, 29.17], [-0.35, 5.12, 26.86], [-6.64, 4.88, 26.72], [-1.02, 2.55, 26.33], [1.95, 6.78, 24.8], [0.87, 3.87, 24.55], [-2.03, 3.95, 24.34], [-6.07, 5.31, 22.59], [-0.04, 5.33, 22.38], [-1.15, 2.46, 22.09], [1.95, 6.71, 20.61], [-1.59, 4.27, 20.07], [1.14, 4.06, 20.08], [-2.03, 8.18, 35.7], [0.61, 7.94, 35.93], [-2.71, 5.58, 35.54], [-2.64, 1.42, 33.96], [-0.76, 6.97, 33.69], [-3.7, 7.0, 33.49], [1.23, 8.38, 31.68], [-4.63, 0.03, 31.48], [-2.74, 5.54, 31.23], [-2.75, 1.34, 29.69], [-3.09, 7.43, 29.31], [-0.44, 7.19, 29.17], [-2.34, 7.93, 26.86], [0.31, 7.69, 26.72], [-3.01, 5.36, 26.33], [-3.01, 1.16, 24.8], [-1.12, 6.68, 24.55], [-3.99, 6.76, 24.34], [0.88, 8.09, 22.53], [-1.97, 8.21, 22.34], [-3.09, 5.33, 22.13], [-3.1, 1.02, 20.49], [-3.36, 7.25, 20.22], [-0.63, 6.79, 20.07]], "largest_force_eV_per_A": 0.03}, "run_times": ["structure search with the learned potential PET-MAD and D3 (144 atoms): 211 s on 16 vCPUs (AMD EPYC).", "r²SCAN+rVV10 relaxation of a slab in our DFT code, 3 runs (72 to 144 atoms): 56 to 388 s each on 16 vCPUs (AMD EPYC).", "r²SCAN+rVV10 single point of a slab in our DFT code, 3 runs (72 to 144 atoms): 49 to 451 s each on 16 vCPUs (AMD EPYC)."]}